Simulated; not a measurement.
{"formula": "Sc4RuZn3", "space_group": "P4/mmm", "property": "optical response and colour of a metal", "method": {"name": "r²SCAN", "program": "dft", "known_error": "In our tests on 21 metals, its reflectance near 633 nm missed the measured one by 4 percentage points in the median, but by 19 to 28 in copper, TiN and AuAl₂, and in an earlier test by 38 in VN."}, "notes": ["The spectrum is that of independent particles, without local fields or spin–orbit coupling. The free electrons' damping isn't calculated, but taken as 0.1 eV. The transitions between bands are smeared by 0.1 eV, and their lifetimes, which would smooth peaks and dips, are left out.", "A reflectance is a flat surface's at normal incidence, and the colour is that of its mirror reflection in daylight. They and ε are means over polarisations. The film is free-standing and has that mean ε, and the sunlight is AM1.5G. The sphere is far smaller than the wavelength, and a value for a range is a mean over photon energy.", "The lowest plasmon is taken as the first energy at which ε₁ rises through zero with an ε₂ under 2, or under 5 if that zero is sharp. The strongest peak of energy loss can lie far higher. Over 8 eV ε₁ often grazes zero, so the plasmon can be many eV wide, and another zero could have counted. Its energy hasn't been tested against measurement."], "structure": {"cell": {"a": 3.294, "c": 13.246}, "sites": [["Sc", "2g", 0, 0, 0.1137], ["Sc", "2g", 0, 0, 0.3722], ["Ru", "1c", 0.5, 0.5, 0], ["Zn", "1d", 0.5, 0.5, 0.5], ["Zn", "2h", 0.5, 0.5, 0.2447]], "relaxed_in": "r²SCAN", "starting_structure": "a calculated one from the Alexandria database"}, "values": {"unscreened_plasma_energy_of_free_electrons_eV": 4.71, "least_unscreened_plasma_energy_over_polarisations_eV": 4.65, "polarisation_of_plasmon_and_onset": "none, as they are those of the mean ε", "lowest_plasmon_eV": 13.29, "interband_onset_eV": null, "reflectance_percent": {"450 nm": 46, "550 nm": 45, "633 nm": 49, "650 nm": 50}, "permittivity_at_633_nm": {"ε1": 0.96, "ε2": 16}, "interband_ε2": {"0.5 eV": 18, "0.75 eV": 7.1, "1 eV": 9.0, "1.25 eV": 16, "1.5 eV": 18, "2 eV": 15, "3 eV": 14, "5 eV": 9.5}, "colour_CIELAB": {"L*": 73, "a*": 3, "b*": 0, "C*": 3}, "sunlight_absorbed_by_an_opaque_piece_percent": 47, "daylight_through_a_10_nm_film_percent": 31, "width_of_hyperbolic_range_eV": 0.0, "absorption_of_a_small_sphere_in_water_um2_per_um3": {"400 to 700 nm": 16, "700 to 1350 nm": 7.8}, "mean_interband_ε2_from_800_to_2500_nm": 12}, "ground_state": {"method": "r²SCAN", "program": "dft", "energy_above_hull_meV_per_atom": 2, "magnetic_order": "none"}, "notes_on_the_results": {"notes": ["The free electrons' plasma energy is 4.71 eV (4.7 across c and 4.8 along c). The mean ε₁ first rises through zero at 1.09 eV, but with an ε₂ of 13 that is too damped to count as a plasmon. The lowest zero that is sharp, or has little loss, is the plasmon at 13.29 eV.", "Up to 8 eV, the mean ε₂ of the transitions between bands has local peaks of 18 at 1.5 eV and 14 at 4.1 eV. It is already over 1 at 0.3 eV, the lowest energy that is looked at, so no onset is given. A clear window, in which it stays under 1 just above the plasmon, is looked for only where the plasmon lies under 5 eV.", "At 633 nm, by axis, ε is −0.48 + 16i across c and 3.8 + 15i along c. Depending on the polarisation, it reflects 51% across c and 45% along c, a contrast of 6 points.", "Between 0.5 and 5 eV, a small sphere of it in water absorbs with its most prominent peak at 0.93 eV, where its cross-section for each volume is 8.2 μm² per μm³ and ε is −3.8 + 9.0i for the polarisation that absorbs most. By 5 eV that cross-section has risen further, to 56. The sphere's plasmon needs ε₁ near −3.5 and a small ε₂.", "From 0.99 eV to 1.48 eV, ε₁ is negative for one polarisation and positive for another, and that is the widest of several such stretches. But to count as hyperbolic it has to be larger in size than ε₂ in both, and no such range is 0.05 eV wide. Within that stretch it comes nearest at 1.18 eV, where ε is 8.0 + 17i across c and −7.0 + 11i along c."]}, "run_times": {"this_property": ["r²SCAN single point with independent-particle optics (8 atoms, 392 k-points, 118 bands, k·p interpolation between the k-points): 1.7 min on 4 vCPUs (AMD EPYC)."]}}